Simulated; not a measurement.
{"formula": "ZnGeP2", "space_group": "I-42d", "property": "the optical frequencies, with the atoms that move in each", "method": {"name": "lattice dynamics at Γ, starting from the crystal as relaxed in r²SCAN", "program": "our DFT code", "run_in": "r²SCAN", "as_run": ["Our DFT code calculated the vibrations at Γ by perturbation theory in r²SCAN, for the relaxed crystal."], "in_general": "The harmonic frequencies at the zone centre of the primitive cell are calculated in the ground state's own method and magnetic order, for a metal or an insulator. They leave out the longitudinal shift, anharmonicity and the rest of the zone, so they can't show that a crystal is stable. Against 15 or more crystals' measurements, r²SCAN's and HSE06's highest frequency was typically 2 or 3% off, more if soft. Our DFT code gives the force constants, or VASP the forces on displaced atoms, from which our own scripts take them. The scripts impose the crystal's symmetry and the acoustic sum rule, and find the modes."}, "notes": ["Our DFT code calculated the vibrations at Γ by perturbation theory in r²SCAN, for the relaxed crystal."], "structure": {"cell": {"a": 5.447, "c": 10.73}, "sites": [["Zn", "4a", 0, 0, 0], ["Ge", "4b", 0, 0, 0.5], ["P", "8d", 0.2542, 0.25, 0.125]], "relaxed_in": "r²SCAN", "starting_structure": "a measured one from the Crystallography Open Database"}, "values": {"lowest_optical_vibration_at_Γ_in_cm⁻¹": 102, "highest_vibration_at_Γ_without_the_longitudinal_shift_in_cm⁻¹": 394}, "notes_on_the_results": {"notes": ["Optical vibrations at Γ in cm⁻¹, each with the element that has the largest share of its kinetic energy: 102 (×2, 62% Zn), 124 (49% Zn), 126 (66% Zn), 146 (×2, 53% Ge), 204 (×2, 52% Zn), 245 (67% Ge), 322 (100% P), 326 (100% P), 328 (×2, 81% P), 339 (74% P), 362 (×2, 72% P), 363 (100% P), 376 (×2, 74% P), 384 (86% P), 394 (82% P). In a polar crystal these are the transverse frequencies.", "Each element's frequency in cm⁻¹, if one of its atoms moved in every primitive cell, all in step, with the other atoms held, as a root mean square over sites and directions: Zn 175, Ge 222 and P 326. The root mean square of all the frequencies at Γ, with the three acoustic ones as zero, is 271 cm⁻¹."]}, "run_times": {"this_calculation": ["Our DFT code, r²SCAN DFPT Γ-point phonons with their ground state (8 atoms, 5×5×5 k-mesh): 88 s on 16 vCPUs (Intel Xeon)."]}}